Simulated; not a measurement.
{"formula": "CaCuAlGe2", "space_group": "I-4m2", "property": "Bader charges", "method": {"name": "r²SCAN, with Bader's analysis of the density", "program": "our DFT code", "known_error": "In our tests on over 100 crystals, our DFT code's and VASP's mean charges of an element differed by 0.01 e in the median, and by about 0.3 e at most, in perchlorates, where our DFT code's match a calculation with all the electrons."}, "notes": ["A Bader charge is not an oxidation state: in a salt it's usually smaller, and in an alloy it also counts how the atoms share the space.", "Our own script averages the atoms' charges, and gives any maximum of the density on a bond between two like atoms of a non-metal or metalloid to those atoms.", "Electrons between the atoms, as in an electride, count as an atom's unless the density has a maximum there."], "values": {"mean_charges_e": {"Ca": 1.4, "Cu": -0.19, "Al": 1.75, "Ge": -1.48}, "mean_basin_volumes_Å3": {"Ca": 14.0, "Cu": 16.0, "Al": 8.5, "Ge": 26.9}}, "structure": {"cell": {"a": 4.137, "c": 10.797}, "sites": [["Ca", "2a", 0, 0, 0], ["Cu", "2c", 0, 0.5, 0.25], ["Al", "2d", 0, 0.5, 0.75], ["Ge", "4e", 0, 0, 0.383]], "relaxed_in": "r²SCAN", "starting_structure": "a calculated one from the Alexandria database"}, "ground_state": {"method": "r²SCAN", "program": "our DFT code", "energy_above_hull_meV_per_atom": 68, "magnetic_order": "none"}, "run_times": {"this_property": ["Our DFT code, r²SCAN single point with Bader charges (5 atoms, 972 k-points): 17 s on 4 vCPUs (AMD EPYC)."]}}